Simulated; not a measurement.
{"film": "amorphous In₂O₃", "defect": "an oxygen vacancy", "method": "Plane-wave PAW DFT in VASP 6.6.1, with the potentials In_d, Ga_d_GW, Zn, O and H, at 450 eV, in a periodic amorphous cell of about 72 metal atoms, made self-consistent at the one k-point (¼, ¼, ¼). Each run begins with a rough one in PBEsol, which in a charged cell gives a BRMIX warning, as it starts from neutral atoms. Every run is a single point at a structure that r²SCAN relaxed in our DFT code, in a cell that a learned potential had quenched. A defect's structure is a minimum from a search about one site. It needn't be the lowest there, nor its charge the stable one. The cell has one defect for about 100 O, and a uniform background cancels any charge. Its O are matched to the perfect film's by the least movement, which also names any vacant site, and a distance from the defect is from the nearest of that site and its H. The O K edge is the absorption of X-rays by one O's 1s electron, in the dipole approximation, as the mean of three polarisations. The cell is made self-consistent, without spin, with a whole 1s electron or half of one taken from that O and from the cell, in the meta-GGA r²SCAN or LAK. With that density held, the empty levels are found at four special k-points. A line's energy is its level, plus the cost in total energy of the whole hole in the same functional, plus one constant for each method, which puts crystalline ZnO's highest peak at 537.6 eV, the median of seven published spectra, which span 1.1 eV. Lines are Gaussians, 1 eV wide at half height, and there are no vibrations or excitations of a second electron. Everything is for 528 to 548 eV. The edge is where the cross-section first reaches 0.25 Mb, the mean energy is weighted by it, and a peak is a maximum that stands out by 3% of the highest. An initial-state shift is the depth of r²SCAN's 1s level with no hole, less the mean in the perfect cell. For that, the levels of the half of the atoms that lie furthest from the defect are aligned with the perfect cell's. The O is the hydroxyl's, or at a vacancy the one within 4 Å whose level the vacancy changes most, up or down. It's compared with the O at the same site of the perfect film. A film's spectrum would be the mean over all its O. In, Ga and Zn count as bonded to O within 2.65, 2.35 and 2.5 Å, and to H within 2.45, 2.2 and 2.25, and H to O within 1.3.", "film's_making": "The film is modelled by 7 cubic, periodic and stoichiometric cells of 180 atoms, with no surface and no hydrogen of their own. A learned potential cooled each from a melt, at 30 K/ps from 1,900 to 700 K, at no pressure. Most compositions were cooled more slowly, but those like this one then tend to crystallise. 5 more of this film's cells were dropped for beginning to crystallise. r²SCAN relaxed the cells to zero pressure, though a cube keeps a shear stress of about 1 GPa, and aged them: it put a vacancy (neutral, and +2) or a proton at each O, or a hydride beside each metal atom, relaxed, undid that and relaxed again, and kept any form that was over 0.04 eV lower with no O–O or metal–metal bond. A wider search can still find lower ones. A sputtered or ALD film isn't made so, and its structure may differ.", "known_errors": "At three sites in r²SCAN with a whole hole, a 3×3×3 mesh in place of the four k-points changed the cross-section by 1% on average, and moved the edge and peaks by at most 0.1 eV, though a faint peak can come or go. No larger cell was tried, and no second code has repeated a spectrum.", "lab_check": "Six measured peaks of crystalline β-Ga₂O₃, In₂O₃ and Mg(OH)₂ were compared with our nearest ones. On the scale that we had fixed beforehand, from the highest peaks of ZnO and MgO, r²SCAN's with a whole hole were 1.0 eV off on average, or 30% of the peaks' spacing, which misses our bar of 15%. That matched different peaks of MgO, so after seeing the spectra we set the scale here on ZnO alone. On it the miss is 0.5 eV (15%) with a whole hole in either functional, which is no fresh test. Half a hole does as well on the oxides, but gives no separate first peak in the hydroxide. The heights weren't checked, and we found no measured spectrum of a film like these or of a defect.", "series": "O K edges: oxygen vacancies in amorphous In₂O₃", "cell": {"name": "cell 2, site 110", "atoms_with_no_defect": "In72 O108", "side_Å": 13.55, "film's_density_g/cm³": 6.77}, "charge": "0", "metals_about_the_vacant_site_in_the_perfect_film": "In3", "atoms_within_4_Å_of_the_defect_or_described_below,_by_their_numbers_in_this_cell,_xyz_in_Å": "the vacant site: 0.00 0.00 0.00; In 15: -0.13 0.21 -1.49; In 51: 1.05 0.56 1.29; O 156: 0.34 2.34 -1.68; O 132: -2.86 -0.54 0.48; O 122: 1.57 -1.46 2.10; O 100: -2.09 0.84 -2.00; O 105: -1.33 -2.10 -1.73; In 54: -1.42 -2.67 0.32; O 177: -0.31 0.38 3.16; O 98: 0.65 2.78 1.51; O 163: 2.67 1.85 0.05; O 164: 0.55 -3.22 -0.05; O 77: -1.38 -2.14 2.26; In 34: -2.38 0.10 2.69; O 96: 0.89 0.19 -3.52; O 79: -2.54 2.07 1.70; In 48: -3.37 1.51 -0.26; In 60: -3.14 -1.05 -2.01; O 108: 2.53 1.14 2.86", "about_this_form": ["In r²SCAN this form's highest filled level lies 0.3 to 0.7 eV under the conduction edge. "], "O": "atom 96", "is": "the most changed O within 4 Å", "neighbours_(and_how_many_O_each_metal_has)": "In at 2.17 Å (5 O), In at 2.22 Å (5 O), In at 2.28 Å (4 O), In at 2.32 Å (6 O)", "from_the_defect_Å": 3.64, "in_the_perfect_film": "In at 2.10 Å (5 O), In at 2.20 Å (6 O), In at 2.24 Å (6 O), In at 2.27 Å (5 O)", "moved_from_there_Å": 0.19, "initial-state_shift_in_r²SCAN_eV": 0.58, "of_which_the_change_from_the_perfect_film_eV": -0.23, "absorption_in_the_perfect_film": {"cross-section_in_Mb_at_every_0.5_eV_from_528_eV": {"r²SCAN, whole hole": "0.00 0.00 0.00 0.00 0.00 0.01 0.05 0.15 0.32 0.60 1.01 1.35 1.33 1.07 0.82 0.65 0.52 0.54 0.63 0.64 0.66 0.68 0.68 0.66 0.57 0.45 0.36 0.30 0.26 0.23 0.23 0.24 0.24 0.24 0.25 0.27 0.31 0.31 0.30 0.31 0.32", "r²SCAN, half a hole": "0.00 0.00 0.00 0.00 0.01 0.03 0.09 0.19 0.35 0.57 0.94 1.33 1.43 1.28 1.09 0.80 0.64 0.70 0.75 0.78 0.84 0.93 0.94 0.87 0.75 0.60 0.46 0.37 0.31 0.30 0.29 0.29 0.28 0.27 0.28 0.33 0.35 0.32 0.31 0.32 0.33", "LAK, whole hole": "0.00 0.00 0.00 0.00 0.00 0.02 0.07 0.17 0.35 0.63 1.04 1.33 1.27 1.03 0.79 0.64 0.52 0.53 0.60 0.60 0.60 0.63 0.65 0.63 0.56 0.44 0.35 0.29 0.27 0.23 0.23 0.24 0.24 0.24 0.25 0.27 0.30 0.30 0.29 0.31 0.33"}, "peaks_in_eV_(and_Mb)": {"r²SCAN, whole hole": "533.7 (1.38), 538.8 (0.68)", "r²SCAN, half a hole": "533.9 (1.44), 538.8 (0.95)", "LAK, whole hole": "533.6 (1.35), 539.0 (0.65)"}, "edge_eV": {"r²SCAN, whole hole": 531.82, "r²SCAN, half a hole": 531.7, "LAK, whole hole": 531.76}, "mean_energy_eV": {"r²SCAN, whole hole": 537.79, "r²SCAN, half a hole": 537.91, "LAK, whole hole": 537.76}}, "absorption_with_the_defect": {"cross-section_in_Mb_at_every_0.5_eV_from_528_eV": {"r²SCAN, whole hole": "0.00 0.00 0.00 0.00 0.01 0.03 0.09 0.25 0.59 0.92 1.11 1.17 1.02 0.74 0.60 0.61 0.70 0.78 0.81 0.79 0.74 0.68 0.61 0.49 0.35 0.28 0.26 0.24 0.21 0.21 0.23 0.22 0.21 0.22 0.24 0.27 0.30 0.33 0.37 0.38 0.38", "r²SCAN, half a hole": "0.00 0.00 0.00 0.01 0.03 0.07 0.17 0.39 0.64 0.85 1.11 1.25 1.16 0.92 0.72 0.73 0.87 0.96 0.97 1.00 1.04 0.99 0.83 0.63 0.47 0.38 0.34 0.29 0.27 0.27 0.26 0.24 0.24 0.25 0.28 0.31 0.34 0.37 0.37 0.37 0.38", "LAK, whole hole": "0.00 0.00 0.00 0.00 0.01 0.03 0.09 0.27 0.63 0.96 1.10 1.12 0.99 0.73 0.62 0.63 0.69 0.75 0.75 0.73 0.68 0.64 0.59 0.48 0.36 0.28 0.25 0.23 0.21 0.21 0.23 0.23 0.22 0.22 0.24 0.27 0.29 0.33 0.37 0.38 0.37"}, "peaks_in_eV_(and_Mb)": {"r²SCAN, whole hole": "533.4 (1.17), 537.0 (0.81)", "r²SCAN, half a hole": "533.5 (1.25), 538.1 (1.04)", "LAK, whole hole": "533.4 (1.12), 536.7 (0.76)"}, "edge_eV": {"r²SCAN, whole hole": 531.49, "r²SCAN, half a hole": 531.21, "LAK, whole hole": 531.46}, "mean_energy_eV": {"r²SCAN, whole hole": 537.64, "r²SCAN, half a hole": 537.64, "LAK, whole hole": 537.61}}, "change_from_the_perfect_film_eV": {"edge": {"r²SCAN, whole hole": -0.33, "r²SCAN, half a hole": -0.49, "LAK, whole hole": -0.3}, "mean energy": {"r²SCAN, whole hole": -0.16, "r²SCAN, half a hole": -0.27, "LAK, whole hole": -0.15}}, "run_times": ["r²SCAN ground state, with core levels and field gradients, in VASP, 2 runs (179 to 180 atoms): 587 to 718 s each on 16 vCPUs (AMD EPYC).", "r²SCAN single point with a core hole, and its absorption at that density, in VASP, 2 runs (179 to 180 atoms): 2,729 to 3,043 s each on 16 vCPUs (AMD EPYC, Intel Xeon).", "r²SCAN single point with half a core hole, and its absorption at that density, in VASP, 2 runs (179 to 180 atoms): 1,920 to 2,856 s each on 16 vCPUs (AMD EPYC, Intel Xeon).", "LAK single point with a core hole, and its absorption at that density, in VASP, 2 runs (179 to 180 atoms): 1,849 to 3,202 s each on 16 vCPUs (AMD EPYC).", "LAK ground state, with core levels and field gradients, in VASP, 2 runs (179 to 180 atoms): 538 to 774 s each on 16 vCPUs (Intel Xeon)."]}